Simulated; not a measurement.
{"formula": "Ni12ZnGe3", "space_group": "P4/mmm", "property": "magnetocrystalline anisotropy and orbital moments", "method": {"name": "r²SCAN with spin–orbit coupling, in the projected form, by second variation, summed by tetrahedra, without the spins' canting", "program": "dft", "known_error": "On 20 ferromagnetic metals in our tests, given their measured structures and orders, it had the measured easy direction for 16 and the anisotropy constant within a factor of two for 10, but another order can reverse its sign. r²SCAN has no unique form for spins that can tilt. On 60 random magnets with small cells, in the DFT code but with smearing, older PAW data and coarser k-meshes, the spin–orbit part in its multicollinear form, which we trust less, differed from the projected form's by a median of 21%, and had the other sign for 6."}, "notes": ["These values belong to the calculated collinear order, which may well not be the real one, and another order would have others.", "The anisotropy is for 0 K, and includes the dipolar energy. We haven't tested the orbital moments against measurements.", "An element's sites are numbered as they come in the structure.", "The remaining notes are on the crystal's structure and ground state.", "r²SCAN can give a metal moments that are too large, or that the real one lacks, and can choose the wrong order."], "caution": "The crystal's structure or ground state is in some doubt; see the notes after the results.", "values": {"anisotropy_constant_MJ_per_m3": -0.098, "anisotropy_energy_meV_per_magnetic_atom": -0.022, "easy_plane_at_right_angles_to": "c", "direction_is_clear_of_the_k_point_error": true, "spin_magnetisation_T": 0.17, "orbital_moments_μB": {"spins along c": {"Ni1": 0.032, "Ni2": 0.001, "Ni3": 0.008, "Ni4": 0.023, "Ni5": 0.012}, "spins along a": {"Ni1": 0.036, "Ni2": 0.007, "Ni3": 0.015, "Ni4": 0.021, "Ni5": 0.007}}}, "structure": {"cell": {"a": 3.533, "c": 14.145}, "sites": [["Ni", "1a", 0, 0, 0], ["Ni", "1b", 0, 0, 0.5], ["Ni", "2g", 0, 0, 0.2516], ["Ni", "4i", 0, 0.5, 0.1256], ["Ni", "4i", 0, 0.5, 0.375], ["Zn", "1c", 0.5, 0.5, 0], ["Ge", "1d", 0.5, 0.5, 0.5], ["Ge", "2h", 0.5, 0.5, 0.2478]], "relaxed_in": "r²SCAN", "starting_structure": "a calculated one, made by putting other elements into a structure from the Materials Project or the Crystallography Open Database and relaxing it with the learned potential PET-OMat"}, "ground_state": {"method": "r²SCAN", "program": "dft", "energy_above_hull_meV_per_atom": 6, "magnetic_order": "ferromagnetic", "kind_of_order_is_decided_in_this_method": false}, "notes_on_the_results": {"notes": ["Spin–orbit coupling is added to the collinear state by second variation. In r²SCAN the spin moments within atomic spheres are Ni1 0.54, Ni2 0.10, Ni3 0.21, Ni4 0.36, Ni5 0.14, Zn −0.03 μB.", "The spins lie in the plane at right angles to c. Along c they cost 0.0217 meV per magnetic atom more, so K = −0.098 MJ/m³, to within about 0.032 from the k-points and how they are summed.", "In meV per magnetic atom, the energy along a less that along c is made of −0.0162 from spin–orbit coupling in second variation with smearing, −0.0049 from removing the smearing and −0.0005 from the dipolar fields between the atoms (without a sample's shape). Half the change in each element's spin–orbit energy is Ni −0.0140, Zn −0.0008, Ge +0.0003. That splits what two elements cause together equally between them, and would add up to the first part if second order were exact.", "Orbital moments are means over a site's atoms, projected on orthogonalised (Löwdin) atomic orbitals, in second variation, and positive where parallel to the atom's spin.", "The anisotropy field 2|K|/M would be 1.47 T, but no field, magnetic hardness or energy product is given as a value where μ₀M is under 0.2 T.", "The dipolar part is summed over the spin density of the run without spin–orbit coupling. It leaves out each atom's field on itself, taking an atom to be all the points that lie nearest to it.", "In its projected form, r²SCAN sees the spin density only along the direction that is being tested, so a tilt of the spins away from that direction has no exchange field. Symmetry lets the spins cant when they lie along some of these directions. The projected form leaves out the energy of that canting, which can exceed the whole anisotropy, and reverse its sign.", "The finest k-mesh has 2,904 points. The directions' energies are summed on it by tetrahedra, which have no smearing but converge more slowly with the k-mesh. The density, the spin and orbital moments and the elements' shares have a Gaussian smearing of 0.1 eV. The PAW data and the cutoff, of 528 eV, are the defaults of the DFT code.", "The remaining notes are on the crystal's structure and ground state.", "The magnetic order is undecided, since the lowest states are too close to rank with confidence."]}, "run_times": {"this_property": ["r²SCAN single point (16 atoms, 363 k-points, spin-polarised): 27 s on 8 vCPUs (Intel Xeon).", "NumPy and SciPy, dipolar sum over the spin density: 5 s on 8 vCPUs (Intel Xeon).", "r²SCAN single point with force-theorem magnetic anisotropy, continued from the converged state (16 atoms, 363 k-points, 2,904-point k-mesh for the non-self-consistent bands, spin-polarised): 4.7 min on 8 vCPUs (Intel Xeon).", "Together these used 41 vCPU-minutes."]}}